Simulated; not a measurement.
{"formula": "Cu2ZnGeS4", "space_group": "I-42m", "property": "Seebeck coefficient against doping and temperature", "of": {"carriers": "electrons"}, "method": {"name": "Boltzmann equation at a constant relaxation time, on HSE06's bands with spin–orbit coupling, as our own script fitted them to its levels and r²SCAN's", "program": "The DFT code and BoltzTraP2 26.3.1", "known_error": "In our tests on 16 doped crystals with gaps under 1 eV in r²SCAN, it missed 66 measured coefficients by 20 μV/K in the median, and nine in ten by under 70."}, "notes": ["BoltzTraP2 interpolated the bands from 191 k-points that symmetry leaves distinct, and misses further points near the edges by about 1 meV.", "Each mass is that of one parabolic band with as many electrons and the same conductivity or Seebeck coefficient.", "The values without an axis are for grains of all orientations side by side.", "While one sign of carrier conducts, the coefficient depends on how the relaxation time changes with energy, and not on its length. The second set of values has scattering in proportion to the density of states, which in doped crystals missed measurements by more, nearly always falling short, and sometimes had the wrong sign.", "Doping only moves the Fermi level in the static crystal's bands, which is crude at 10²¹ per cm³. Phonon drag and polarons are left out, and whether the crystal can be so doped or so heated isn't calculated.", "The remaining notes are on the crystal's structure and ground state.", "r²SCAN puts Cu's and Ag's filled d levels too high, so such a compound's gap is typically 0.6 to 1.1 eV too narrow, and can close."], "caution": "Some of these results are doubtful; see the notes after them.", "values": {"net_doping_per_cm3": [1e+18, 1e+19, 1e+20, 1e+21], "seebeck_coefficient_microvolt_per_K": {"300 K": [-297, -127, -72, null], "600 K": [-421, -240, -131, -53], "900 K": [-522, -333, -184, -80]}, "seebeck_coefficient_with_scattering_by_density_of_states_microvolt_per_K": {"300 K": [-242, -79, 15, null], "600 K": [-330, -143, -6, 9], "900 K": [-398, -205, -46, 7]}, "seebeck_coefficient_by_axis_microvolt_per_K": {"a": {"300 K": [-298, -128, -75, null], "600 K": [-424, -244, -136, -61], "900 K": [-530, -341, -192, -89]}, "c": {"300 K": [-296, -126, -66, null], "600 K": [-414, -232, -116, -19], "900 K": [-504, -313, -159, -39]}}, "conductivity_over_relaxation_time_1e18_per_ohm_m_s": {"300 K": [0.12, 1.2, 8.3, null], "600 K": [0.11, 1.0, 7.6, 42], "900 K": [0.083, 0.81, 6.7, 39]}, "conductivity_over_relaxation_time_by_axis_1e18_per_ohm_m_s": {"a": {"300 K": [0.13, 1.2, 8.8, null], "600 K": [0.11, 1.0, 8.2, 50], "900 K": [0.088, 0.86, 7.3, 47]}, "c": {"300 K": [0.12, 1.1, 7.4, null], "600 K": [0.098, 0.92, 6.5, 24], "900 K": [0.073, 0.7, 5.4, 22]}}, "undoped_seebeck_coefficient_microvolt_per_K": {"900 K": -447}, "undoped_seebeck_coefficient_with_scattering_by_density_of_states_microvolt_per_K": {"900 K": -881}, "undoped_seebeck_coefficient_by_axis_microvolt_per_K": {"a": {"900 K": -468}, "c": {"900 K": -398}}, "undoped_conductivity_over_relaxation_time_1e18_per_ohm_m_s": {"900 K": 0.00023}, "undoped_conductivity_over_relaxation_time_by_axis_1e18_per_ohm_m_s": {"a": {"900 K": 0.00024}, "c": {"900 K": 0.00021}}, "undoped_carriers_of_each_sign_per_cm3": {"900 K": 2000000000000000.0}, "fermi_level_above_the_conduction_band_bottom_eV": {"300 K": [-0.02, 0.07, 0.24, null], "600 K": [-0.11, 0.02, 0.21, 0.49], "900 K": [-0.24, -0.06, 0.16, 0.47]}, "conductivity_mass_in_electron_masses": {"300 K": [0.23, 0.24, 0.34, null], "600 K": [0.27, 0.28, 0.37, 0.68], "900 K": [0.34, 0.35, 0.42, 0.72]}, "seebeck_mass_in_electron_masses": {"300 K": [0.21, 0.23, 0.54, null], "600 K": [0.29, 0.31, 0.54, 0.89], "900 K": [0.42, 0.44, 0.6, 0.92]}, "highest_power_factor_over_relaxation_time_1e10_W_per_m_K2_s": {"300 K": 4.8, "600 K": 15, "900 K": 28}, "doping_at_that_power_factor_per_cm3": {"300 K": 2e+20, "600 K": 3e+20, "900 K": 4e+20}, "seebeck_coefficient_at_that_power_factor_microvolt_per_K": {"300 K": -61, "600 K": -97, "900 K": -118}, "with_a_coefficient_of_at_least_100_microvolt_per_K": {"highest_power_factor_over_relaxation_time_1e10_W_per_m_K2_s": {"300 K": 1.9, "600 K": 15}, "doping_at_that_power_factor_per_cm3": {"300 K": 2e+19, "600 K": 2e+20}, "seebeck_coefficient_at_that_power_factor_microvolt_per_K": {"300 K": -100, "600 K": -100}}, "gap_of_these_bands_eV": 1.64}, "structure": {"cell": {"a": 5.28, "c": 10.626}, "sites": [["Cu", "4d", 0, 0.5, 0.25], ["Zn", "2a", 0, 0, 0], ["Ge", "2b", 0, 0, 0.5], ["S", "8i", 0.2422, 0.2422, 0.373]], "relaxed_in": "r²SCAN", "starting_structure": "a calculated one from the Materials Project"}, "ground_state": {"method": "r²SCAN", "program": "dft", "energy_above_hull_meV_per_atom": 0, "magnetic_order": "none"}, "notes_on_the_results": {"notes": ["The bands are r²SCAN's, corrected by a fit to HSE06's own levels at 45 k-points. Near the edges the fit misses a point that is left out of it by about 3 meV, on average.", "The bands have a gap of 1.64 eV, against a gap of 0.76 eV in r²SCAN with spin–orbit coupling.", "Within 0.3 eV of their bottom, the conduction bands have minima at Γ (one valley) and at the zone-boundary point k = (0.5, 0.5, 0) (2 valleys, 0.20 eV higher). Here k is in the reciprocal axes of the conventional cell. Valleys with a barrier of under 15 meV between them count as one.", "The undoped values hang on the gap, and the coefficient above all on the assumption that electrons and holes have the same relaxation time. At 900 K they hold only for a perfect crystal, since a real one's defects can outnumber so few carriers. At 900 K the coefficient can be tens of μV/K off, since the sums count no state over 18 kT from the Fermi level. At 300 and 600 K the gap is too wide for the sums to give them.", "A null Seebeck coefficient at one doping is where the Fermi level would lie over 0.5 eV beyond the gap, which wasn't calculated.", "The highest power factor is sought among the dopings of 10¹⁷ to 10²¹ per cm³ that give the coefficient the carriers' own sign, and leave the Fermi level within 0.5 eV of the gap. At 300 and 600 K its coefficient is under 100 μV/K in size, so the carriers' own conduction of heat would leave a poor thermoelectric."]}, "run_times": {"this_property": ["r²SCAN+SOC single point with band energies, 4 runs (8 atoms, 147 k-points): from 17 s (bands at 30 k-points) to 49 s (bands at 108 k-points) on 16 vCPUs, summing to 2.1 min.", "r²SCAN+SOC single point with band energies, 2 runs (8 atoms, 147 k-points): 82 s (bands at 3 k-points) and 83 s (bands at 8 k-points) on 4 vCPUs (Intel Xeon).", "Gaussian-process model of a hybrid's correction to the bands, 3 runs: 2 to 3 s each on 4 vCPUs (AMD EPYC), summing to 7 s.", "HSE06+SOC single point with band energies, 2 runs (8 atoms, 32 k-points, light settings): 4.6 min (bands at 16 k-points) and 13 min (bands at 21 k-points) on 16 vCPUs.", "BoltzTraP2, band interpolation and Boltzmann transport (8 atoms, 8 bands, 191 irreducible k-points): 18 s on 4 vCPUs (AMD EPYC).", "BoltzTraP2, band interpolation and search for valleys (8 atoms, 8 bands, 191 irreducible k-points): 22 s on 4 vCPUs (AMD EPYC).", "Together these used 5.5 vCPU-hours."]}}